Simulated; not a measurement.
{"formula": "Ba2ZnSi2O7", "space_group": "C2/c", "property": "surface energy and band edges", "of": {"face": "(1 1 0)", "termination": "O, with O at 0.12 Å and Si at 0.92 Å beneath it as cut"}, "method": {"name": "r²SCAN on a slab, with HSE06 for the band edges that are marked so", "program": "dft", "known_error": "In our tests on ten faces, ionisation energies were on average 0.4 eV off in HSE06 and 0.8 in r²SCAN, and up to 1.1 and 1.7 too low (MgO), and seven faces' affinities 0.3 and 0.4 eV off on average, and up to 0.9 and 1.2; the surface energy is untested."}, "notes": ["The band edges are the crystal's own, and leave out the face's states in the gap.", "The cut breaks 10.7 Ba–O (2.69 to 2.86 Å) and 3.6 Zn–O (1.97 Å) bonds per nm², for the two new faces together.", "The slab is bare and stoichiometric. A learned potential (PET-OMat) chose its cut and starting positions, from which r²SCAN relaxed it, with its middle held. A reconstruction may have been missed.", "The remaining notes are on the crystal's structure and ground state.", "The gap in r²SCAN is typically 20 to 30% too narrow, by our tests."], "structure": {"cell": {"a": 8.44, "b": 10.74, "c": 8.448, "beta": 111.07}, "sites": [["Ba", "8f", 0.2263, 0.0424, 0.4738], ["Zn", "4e", 0, 0.7416, 0.25], ["Si", "8f", 0.1141, 0.2816, 0.1371], ["O", "4e", 0, 0.3333, 0.25], ["O", "8f", 0.0286, 0.3525, 0.9555], ["O", "8f", 0.1093, 0.1323, 0.1322], ["O", "8f", 0.199, 0.1573, 0.7649]], "relaxed_in": "r²SCAN", "starting_structure": "a measured one from the Crystallography Open Database", "slab": {"atoms": 72, "thickness_A": 19.1, "surface_cell": {"a": 6.83, "b": 8.45, "gamma": 102.8}}}, "values": {"surface_energy_J_per_m2": 0.76, "ionisation_energy_eV": 6.73, "electron_affinity_eV": 1.95, "ionisation_energy_hse06_eV": 7.58, "electron_affinity_hse06_eV": 1.66, "gap_at_face_eV": 3.95, "filled_surface_states_above_valence_top_eV": 0.82, "tensile_surface_stress_averaged_over_directions_N_per_m": 0.0, "outer_atoms_move_out_from_slab_middle_A": {"O": -0.23}}, "ground_state": {"method": "r²SCAN", "program": "dft", "energy_above_hull_meV_per_atom": 0, "magnetic_order": "none"}, "run_times": {"this_property": ["The learned potential PET-OMat, first guess at the structure, which DFT may not use (24 atoms): 16 s on 4 vCPUs (AMD EPYC).", "The learned potential PET-OMat, screening and relaxations of candidate slabs, 3 runs (at most 128 atoms): from 4.8 min (1 face) to 10 min (13 faces) on 16 vCPUs, summing to 24 min.", "r²SCAN relaxation in a fixed cell (48 atoms, 6 k-points, cell with vacuum, 7 steps): 44 s on 4 vCPUs (AMD EPYC 9R45).", "r²SCAN relaxation in a fixed cell, 7 runs (cell with vacuum): from 20 s (48 atoms, 4 k-points, 4 steps) to 67 s (144 atoms, 4 k-points, 9 steps) on 16 vCPUs, summing to 4.6 min.", "r²SCAN single point, 5 runs: from 10 s (24 atoms, 36 k-points) to 75 s (48 atoms, 9 k-points, cell with vacuum) on 4 vCPUs, summing to 2.6 min.", "r²SCAN single point, 11 runs: from 9 s (48 atoms, 24 k-points) to 98 s (144 atoms, 6 k-points, cell with vacuum) on 16 vCPUs, summing to 5.3 min.", "r²SCAN single point with band energies, 4 runs (cell with vacuum): from 41 s (72 atoms, 9 k-points, bands at 20 k-points) to 4.2 min (144 atoms, 6 k-points, bands at 14 k-points) on 16 vCPUs, summing to 7.9 min.", "r²SCAN single point with band energies, 2 runs (24 atoms, bands at 1 k-point): 7 s (18 k-points) and 8 s (3×3×3 k-mesh) on 4 vCPUs (AMD EPYC).", "HSE06 single point with band energies (24 atoms, 18 k-points, bands at 1 k-point): 19 s on 16 vCPUs (Intel Xeon).", "HSE06 single point, 4 runs (4 k-points, cell with vacuum): from 38 s (48 atoms) to 3.4 min (96 atoms) on 16 vCPUs (Intel Xeon), summing to 6.1 min.", "Together these used 13 vCPU-hours.", "These runs were for 4 cuts of its faces together."]}}